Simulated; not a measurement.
{"step": "CH3CH2I* → CH2CH2I* + H*", "covered_by": "hfac*, 3 in the cell, or 1.9 a nm²", "abbreviations": {"hfac": "hexafluoroacetylacetonate, C5HO2F6"}, "face": "Ir(111)", "about": "Part of a network of reactions for the thermal atomic layer deposition of Ir on itself. The slab was cut from the crystal at rev-vdW-DF2's lattice (a = 3.859 Å), and is 11.1 Å thick, with its lowest 67% of atoms held. In rev-vdW-DF2's tests of this slab with Cl, CO and an adatom, a finer k-mesh than the energies' moved an energy of adsorption by up to 0.02 eV (1.0%), a wider cell (where the site was the same) by 0.05 eV (2.3%), and more held layers by 0.06 eV (2.9%), where the percentages are of those energies' mean size.", "method": "Plane-wave PAW DFT in our DFT code. rev-vdW-DF2 made the structures and vibrations, from starts that learned potentials proposed, and r²SCAN+rVV10, optB88-vdW and RPBE are single points on those structures. optB88-vdW is close kin to rev-vdW-DF2, so their agreement shows little. RPBE has no dispersion, so it binds large fragments too weakly, to the slab and to each other. A star marks what is adsorbed. Energies are electronic, with no zero-point energy unless they say so. PET-MAD ran with D3 dispersion. The slab is Ir150, with its lowest 100 atoms held, in a cell of 1.61 nm² by 30 Å, with a dipole correction. Its k-mesh is 2×2 shifted for structures and 3×3 shifted for energies, which are extrapolated from a Gaussian smearing of 0.2 eV. Each energy had a search for lower electronic states. rev-vdW-DF2's also tested for a magnet, and the other methods have spin only where it found one. In a bond or a structure the slab's atoms are marked (s) and the layer's (l), and z is from the slab's highest atom under the layer alone. Atoms count as bonded within 1.22 times the sum of their covalent radii plus 0.1 Å, and hollows of different stacking aren't told apart. Wavenumbers are with the slab held still, so by the reduced mass the stretch of a bond to one of its atoms is too low, by up to about half where that atom is much the lighter. The layer is held still too, so the stretch of a heavy atom's bond to one of its light atoms can be several times too low. The layer's copies are spectators, and whatever the equation names is added to them. Every structure has that same count, which stay whole on the slab but are arranged anew, and its energy is taken against the layer alone, as its own search arranged it, which needn't be the lowest way. What is added can squeeze the spectators into the rest of a small cell, which can cost more than on a wide face at this coverage. Only a metal atom that is added, bare or in a complex, may bond to spectators, and not if one of its ligands is their like. Any other bond to one counts as another species, and so as another step. Whether such a layer would form, or last at a process's temperature, isn't tested here. Each reactant and product is at its lowest found, in a cell of its own with the whole layer.", "the_layer_alone_in_rev-vdW-DF2": {"copies_by_their_bonds": {"C to 1 Ir (×2); O to 1 Ir (×2)": 3}}, "search": "The learned potential PET-MAD began 18 scans and 40 guesses with the bonds half made, tried tops in 64 further arrangements of the spectators, and refined the lowest. DFT tried 3 of its lowest paths, and a lower one may exist. Moves between sites, of the spectators too, are taken to be faster than the step.", "known_errors": ["Against 15 barriers of small molecules on Ru, Rh, Ir and NiAl, derived from measurements (three are those of functionals that match molecular beams, one of them RPBE), the mean absolute error was 0.41 eV (46% of the mean size) in rev-vdW-DF2, 0.50 (55%) in r²SCAN+rVV10, 0.35 (39%) in optB88-vdW and 0.16 (18%) in RPBE. On average rev-vdW-DF2 put the 7 from the gas 0.56 eV (77%) too low, the 5 splittings on the surface 0.29 eV (31%) too low and the 3 recombinations 0.28 eV (22%) too high. In rev-vdW-DF2, 29 differences between them of over 0.2 eV (0.87 on average) were 58% off, and 86% had the right sign. So rev-vdW-DF2 missed our pass mark (0.2 eV and 25%, with differences under 50% off and 85% right in sign). RPBE met it. Trends between faces are barely tested. No measured case had a halogen, a precursor or a large ligand, or was on Mo or a silicide.", "That check is of clean faces. Among spectators only two values were checked, water's binding among O on Ru and CO's barrier to burning among O on Rh (with 0.44 of a layer, against the measured 0.5), and the mean absolute error was 0.18 eV (20% of the mean size) in rev-vdW-DF2, 0.33 (37%) in r²SCAN+rVV10, 0.18 (21%) in optB88-vdW and 0.27 (30%) in RPBE. These are too few for a pass.", "A lower arrangement may exist. A fragment that is no step's reactant has seldom had such a start.", "Of 161 random states and tops on covered faces, a search twice as long from another seed found one lower by over 0.1 eV for 29 (18%), by 1.12 eV at most, and only a higher one for 25. It found one for 1 of the 2 that had none.", "In 14 random cases with no spin in the narrower cells, VASP's r²SCAN+rVV10 gave the saddles' heights over their two ends within 0.008 eV of this program's on average (1.0% of their mean size), and 0.04 eV at worst."], "outcome": "The top is a saddle that was converged on DFT's forces, with a negative curvature along its mode. DFT relaxations from its two sides gave the structures before and after it. Those could stop at 0.05 eV/Å, so either may be a shelf and no true minimum.", "top_above_the_reactants_eV": {"covered": {"rev-vdW-DF2": 0.77, "r²SCAN+rVV10": 0.83, "optB88-vdW": 0.89}, "clean": {"rev-vdW-DF2": 0.22, "r²SCAN+rVV10": 0.23, "optB88-vdW": 0.24, "RPBE": 0.29}}, "top_above_the_free_molecule_eV": {"covered": {"rev-vdW-DF2": -0.47, "r²SCAN+rVV10": -0.77, "optB88-vdW": -0.47, "RPBE": 1.27, "range": "2.04 eV, 274% of their mean size (0.30 eV without RPBE)", "signs": "differ, but only by RPBE's"}, "clean": {"rev-vdW-DF2": -0.96, "r²SCAN+rVV10": -1.19, "optB88-vdW": -0.9, "RPBE": 0.14}}, "top_above_the_products_eV": {"covered": {"rev-vdW-DF2": 0.76, "r²SCAN+rVV10": 0.83, "optB88-vdW": 0.76, "RPBE": 0.65, "range": "0.18 eV, 24% of their mean size (0.07 eV without RPBE)"}, "clean": {"rev-vdW-DF2": 0.36, "r²SCAN+rVV10": 0.48, "optB88-vdW": 0.38, "RPBE": 0.18}}, "reaction_energy_eV": {"covered": {"rev-vdW-DF2": 0.01, "r²SCAN+rVV10": 0.0, "optB88-vdW": 0.13, "signs": "too near zero to tell"}, "clean": {"rev-vdW-DF2": -0.15, "r²SCAN+rVV10": -0.26, "optB88-vdW": -0.14, "RPBE": 0.1}}, "rise_of_the_top_from_the_clean_face_eV": {"rev-vdW-DF2": 0.49, "r²SCAN+rVV10": 0.42, "optB88-vdW": 0.42, "RPBE": 1.13, "range": "0.71 eV, 115% of their mean size (0.07 eV without RPBE)", "signs": "agree"}, "rates": {"about": "By transition-state theory, at kT/h over the highest in free energy of the top and the two sides, with no tunnelling, diffusion or count of equivalent paths. Where two fragments meet, a constant is per site, and is to be multiplied by both coverages. The adsorbate's atoms vibrate harmonically on a rigid slab, with imaginary modes and those under 50 cm⁻¹ raised to that, which understates the entropy of what is loosely bound. They leave out the layer's own vibrations and the entropy of its arrangements.", "°C": [200, 300, 400], "forward": {"rev-vdW-DF2_zero_point_change_to_the_top_eV": -0.12, "rev-vdW-DF2_prefactor_over_the_top_at_300_°C_per_s": "8.5e+11", "log10_rate_constant_per_s": {"rev-vdW-DF2": [5.0, 6.3, 7.1], "r²SCAN+rVV10": [4.4, 5.8, 6.7], "optB88-vdW": [3.8, 5.2, 6.3], "RPBE": [5.4, 6.5, 7.4], "range": [1.6, 1.3, 1.1], "range_without_RPBE": [1.2, 1.1, 0.8]}}, "backward": {"rev-vdW-DF2_zero_point_change_to_the_top_eV": -0.01, "rev-vdW-DF2_prefactor_over_the_top_at_300_°C_per_s": "7.7e+12", "log10_rate_constant_per_s": {"rev-vdW-DF2": [4.9, 6.3, 7.3], "r²SCAN+rVV10": [4.2, 5.7, 6.8], "optB88-vdW": [4.9, 6.3, 7.3], "RPBE": [6.1, 7.3, 8.1], "range": [1.9, 1.6, 1.3], "range_without_RPBE": [0.7, 0.6, 0.5]}}, "from_the_gas": {"about": "Of an ideal gas that is trapped at every collision, and then either leaves or takes this step, on 15 sites a nm². It assumes a free way to where the path begins, which may be a ready hole in the layer, so the real chance may be orders of magnitude lower.", "collisions_per_site_and_s_at_10_Pa": [6500.0, 5900.0, 5400.0], "log10_chance_per_collision_if_the_way_in_is_free": {"rev-vdW-DF2": [0.0, -0.2, -0.6], "r²SCAN+rVV10": [0.0, 0.0, 0.0], "optB88-vdW": [0.0, -0.2, -0.5], "RPBE": [-17.4, -15.1, -13.4], "range": [17.4, 15.1, 13.4], "range_without_RPBE": [0.0, 0.2, 0.6]}}}, "in_rev-vdW-DF2": {"apart": {"CH3CH2I*": "I to 1 Ir", "CH2CH2I*": "C to 1 Ir; I to 3 Ir", "H*": "H to 1 Ir"}, "along_the_path": {"before": {"eV_against_the_top_on_the_structures_mesh": -0.71, "parting_C1–H3_Å": 1.1, "bonded": "I to 1 Ir"}, "top": {"eV_against_the_top_on_the_structures_mesh": 0.0, "parting_C1–H3_Å": 1.49, "bonded": "C to 1 Ir; H to 1 Ir; I to 1 Ir"}, "after": {"eV_against_the_top_on_the_structures_mesh": -0.52, "parting_C1–H3_Å": 2.44, "bonded": "C to 1 Ir; H to 3 Ir; I to 1 Ir"}}, "at_the_top": {"bonds_to_the_slab_Å": {"C1–Ir(s)": [2.31], "H3–Ir(s)": [1.65], "I8–Ir(s)": [2.7]}, "own_bonds_Å": {"C1–H2": 1.1, "C1–H4": 1.1, "C1–C5": 1.5, "C5–H6": 1.1, "C5–H7": 1.1, "C5–I8": 2.2}, "bader_charge_e": 0.46, "bader_charges_e": {"C1": -0.13, "H2": 0.07, "H3": 0.05, "H4": 0.12, "C5": -0.14, "H6": 0.07, "H7": 0.06, "I8": 0.36}, "work_function_eV": {"the_layer_alone": 6.14, "with_it": 5.56}, "wavenumbers_cm-1": "863i 41 70 103 114 175 290 387 436 483 762 801 999 1028 1101 1157 1215 1389 1399 1900 2954 2970 3021 3037", "to_the_nearest_spectators_Å": ["I8–H(l) 2.88", "I8–O(l) 2.89", "I8–O(l) 3.92"], "structure_Å": "C1 0.00 0.00 2.33; H2 -0.45 0.92 2.74; H3 -1.10 0.06 1.33; H4 1.09 0.14 2.35; C5 -0.44 -1.19 3.14; H6 -0.16 -1.08 4.20; H7 -1.50 -1.44 3.04; I8 0.63 -3.01 2.54; Ir(s) -0.11 -0.16 0.03; Ir(s) 1.25 -2.55 -0.05; H(l) 3.40 -2.23 2.61; O(l) 2.26 -5.30 1.88; O(l) -2.86 -4.68 1.99"}}, "notes": ["Some of the clean face's values are from a cell of another width.", "In RPBE the reactant lies above the free molecule at this structure, so barriers and rates from that state mean little there."], "doubts": ["The barrier to getting through the layer from the gas has no estimate here, and may be what limits this step."], "run_times": ["a search for a fragment's layers with the learned potential PET-MAD (234 atoms): 5,997 s on 16 vCPUs (AMD EPYC).", "anneals by molecular dynamics, and relaxations with a learned potential, and not DFT (192 atoms): 169 s on one shared H100.", "relaxations with a learned potential, and not DFT (192 atoms): 3 s on one shared H100.", "rev-vdW-DF2 relaxation of a slab in our DFT code, 4 runs (192 atoms): 476 to 725 s each on 16 vCPUs (AMD EPYC).", "a run of our DFT code that needed more memory, 3 runs (192 to 200 atoms): 366 to 481 s each on 16 vCPUs (AMD EPYC, Intel Xeon).", "a run of our DFT code that needed more memory (192 atoms): 1,212 s on 32 vCPUs (AMD EPYC).", "rev-vdW-DF2 single point on a slab in our DFT code, with a search for lower electronic states (192 atoms): 1,584 s on 60 vCPUs (Intel Xeon).", "a search for a fragment's poses with the learned potential PET-MAD (158 atoms): 838 s on 16 vCPUs (AMD EPYC).", "a search for a step's saddles with the learned potential PET-MAD, 2 runs (158 to 200 atoms): 1,165 to 3,822 s each on 16 vCPUs (AMD EPYC).", "a search for a fragment's poses among spectators with the learned potential PET-MAD (200 atoms): 1,347 s on 16 vCPUs (AMD EPYC).", "rev-vdW-DF2 search for a saddle and its ends in our DFT code, with the learned potential PET-MAD choosing the steps (200 atoms): 3,682 s on 16 vCPUs (AMD EPYC).", "rev-vdW-DF2 single point on a slab in our DFT code, with a search for lower electronic states, 2 runs (192 to 200 atoms): 1,171 to 1,173 s each on 32 vCPUs (AMD EPYC).", "r²SCAN+rVV10 single point on a slab in our DFT code, with a search for lower electronic states, 2 runs (192 to 200 atoms): 1,039 to 1,282 s each on 16 vCPUs (AMD EPYC).", "optB88-vdW single point on a slab in our DFT code, with a search for lower electronic states, 2 runs (192 to 200 atoms): 305 to 357 s each on 16 vCPUs (AMD EPYC).", "RPBE single point on a slab in our DFT code, with a search for lower electronic states, 2 runs (192 to 200 atoms): 304 to 326 s each on 16 vCPUs (AMD EPYC).", "rev-vdW-DF2 single point on a slab in our DFT code, with a search for lower electronic states (192 atoms): 203 s on 16 vCPUs (AMD EPYC).", "rev-vdW-DF2 force constants of an adsorbate by finite differences in our DFT code, 2 runs (200 atoms): 1,365 to 2,766 s each on 16 vCPUs (AMD EPYC, Intel Xeon)."]}